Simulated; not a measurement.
{"formula": "La5C2Cl9", "space_group": "P-1", "property": "elastic stiffness", "method": {"name": "r²SCAN, from the stresses under strains of about 1% with the atoms relaxed, at 0 K", "program": "dft", "known_error": "In our tests of r²SCAN on semiconductors and insulators without moments, the bulk modulus was typically 6% from the measured one (167 crystals), and the shear modulus 4%, mostly too high (57)."}, "notes": ["The constants are the independent ones, in Voigt's notation, with x along a and y in the plane of a and b.", "The first three moduli are a polycrystal's, as Hill's means of Reuss's and Voigt's bounds, and they give the sound speeds and the Debye temperature. The hydrostatic bulk modulus is a single crystal's, in the limit of zero pressure. The minimum conductivity is Cahill's estimate of what vibrations alone would carry in the same solid fully disordered, at high temperature, and isn't the crystal's.", "An elastically stable crystal can still have unstable vibrations.", "The remaining notes are on the crystal's structure and ground state.", "The gap of a halide in r²SCAN is typically 25 to 35% too narrow, by our tests."], "structure": {"cell": {"a": 8.697, "b": 8.742, "c": 12.035, "alpha": 84.74, "beta": 85.6, "gamma": 61.34}, "sites": [["La", "2i", 0.1039, 0.2025, 0.5064], ["La", "2i", 0.1275, 0.7678, 0.7708], ["La", "2i", 0.2058, 0.1818, 0.9934], ["La", "2i", 0.2333, 0.4201, 0.2423], ["La", "2i", 0.3908, 0.9006, 0.283], ["C", "2i", 0.1442, 0.1951, 0.3115], ["C", "2i", 0.1734, 0.1855, 0.1898], ["Cl", "1a", 0, 0, 0], ["Cl", "1f", 0.5, 0, 0.5], ["Cl", "2i", 0.0809, 0.8378, 0.27], ["Cl", "2i", 0.1583, 0.3731, 0.7579], ["Cl", "2i", 0.1742, 0.5519, 0.0053], ["Cl", "2i", 0.2154, 0.8301, 0.5322], ["Cl", "2i", 0.2194, 0.4601, 0.4783], ["Cl", "2i", 0.3924, 0.9159, 0.7765], ["Cl", "2i", 0.4585, 0.8244, 0.0517], ["Cl", "2i", 0.4874, 0.4865, 0.7307]], "relaxed_in": "r²SCAN", "starting_structure": "a measured one from the Crystallography Open Database"}, "values": {"bulk_modulus_GPa": 37.9, "shear_modulus_GPa": 17.8, "young_modulus_GPa": 46.2, "poisson_ratio": 0.3, "elastically_stable": true, "elastic_constants_GPa": {"C11": 80.8, "C12": 32.2, "C13": 20.8, "C22": 78.2, "C23": 19.1, "C33": 55.1, "C44": 15.0, "C55": 13.3, "C66": 18.7, "C14": 1.5, "C15": -1.3, "C16": 3.8, "C24": -1.7, "C25": -0.6, "C26": 0.1, "C34": -8.4, "C35": -3.7, "C36": 0.0, "C45": 0.5, "C46": 0.4, "C56": 0.2}, "density_g_per_cm3": 4.31, "hydrostatic_bulk_modulus_GPa": 35.9, "bulk_modulus_bounds_GPa": [35.9, 39.8], "shear_modulus_bounds_GPa": [16.8, 18.9], "universal_anisotropy_index": 0.73, "bulk_over_shear_modulus": 2.13, "young_moduli_along_x_y_z_GPa": [62.2, 62.9, 42.5], "linear_compressibilities_along_x_y_z_per_TPa": [5.66, 6.96, 15.2], "longitudinal_sound_speed_km_per_s": 3.78, "transverse_sound_speed_km_per_s": 2.03, "mean_sound_speed_km_per_s": 2.27, "debye_temperature_K": 231, "minimum_lattice_thermal_conductivity_W_per_m_K": 0.51}, "ground_state": {"method": "r²SCAN", "program": "dft", "energy_above_hull_meV_per_atom": 0, "magnetic_order": "none"}, "run_times": {"this_property": ["r²SCAN relaxation in a fixed cell for the elastic constants, 12 runs (32 atoms, 32 k-points): from 40 s (3 steps) to 66 s (5 steps) on 16 vCPUs, summing to 11 min.", "r²SCAN relaxation in a fixed cell for the elastic constants (32 atoms, 32 k-points, 5 steps): 5 s on one H100 GPU.", "Together these used 3.0 vCPU-hours and 5 s of an H100."]}}